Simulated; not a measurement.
{"material": "amorphous Si₆₇N₁₇H₁₆ at 2.361 g/cm³", "nominal_atomic_percent": {"H": 16.0, "N": 17.0, "Si": 67.0}, "how_its_cells_were_made": "Learned potentials (NEPs) cooled 6 melts of about 115 atoms (starting temperature 2900 to 3200 K) at 6.4 to 400 K/ps, at the stated density. Of several coolings of each, the amorphous one of lowest energy was annealed by the learned potential PET-MAD. The amorphous ones were 6 from NEP89. VASP, in r²SCAN+rVV10 without spin, then relaxed each glass's atoms at 0 K. Springs hindered gas molecules from forming while it was hot. The density is an input. So fast a quench leaves far more dangling bonds than a real film has, and the composition may really crystallise or unmix.", "cell": "Number 6 of 6. One cell's values scatter about the glass's.", "atoms_in_the_cell": {"H": 19, "N": 19, "Si": 77}, "structure": {"method": "A learned potential's quench, last relaxed in r²SCAN+rVV10 by our DFT code.", "cubic_cell_side_angstrom": 11.985, "positions_angstrom": {"H": [[2.88, 0.46, 6.26], [9.5, 8.46, 0.04], [6.53, 11.3, 10.66], [7.82, 7.82, 2.69], [0.02, 9.77, 3.16], [11.08, 8.76, 9.06], [10.69, 7.49, 4.93], [8.13, 0.35, 5.15], [7.64, 10.54, 6.55], [2.18, 9.24, 8.85], [8.86, 8.46, 9.8], [8.82, 10.45, 11.41], [10.63, 1.62, 3.47], [2.47, 9.66, 3.03], [1.78, 11.09, 4.6], [4.72, 11.31, 7.25], [10.45, 0.02, 7.34], [2.43, 0.97, 3.57], [8.39, 0.52, 7.34]], "N": [[8.67, 4.7, 8.86], [8.82, 5.41, 5.47], [7.72, 10.27, 1.77], [11.21, 11.55, 4.9], [10.04, 6.83, 7.61], [10.34, 11.43, 2.0], [5.73, 8.77, 6.76], [3.44, 7.23, 7.22], [10.56, 9.43, 6.56], [2.99, 9.77, 6.45], [8.32, 8.13, 5.8], [7.13, 6.42, 7.43], [9.47, 9.63, 3.88], [4.47, 11.23, 4.56], [6.71, 9.63, 4.25], [0.69, 10.85, 7.51], [0.76, 7.97, 7.23], [4.23, 8.3, 4.52], [4.89, 9.79, 2.17]], "Si": [[0.76, 2.84, 11.09], [6.23, 7.75, 8.07], [6.59, 3.15, 6.78], [4.16, 7.08, 8.83], [7.96, 9.23, 3.11], [7.62, 0.84, 3.84], [4.12, 8.49, 6.23], [9.81, 5.13, 0.7], [3.18, 9.85, 1.73], [7.38, 4.53, 5.01], [1.71, 4.9, 8.67], [3.79, 6.74, 3.85], [5.39, 4.99, 3.93], [5.98, 8.66, 11.33], [11.69, 3.74, 8.0], [5.63, 0.29, 0.11], [10.53, 2.73, 6.23], [1.03, 3.59, 2.48], [4.39, 3.2, 0.89], [11.21, 11.0, 6.56], [2.98, 11.2, 5.46], [2.47, 8.12, 0.39], [10.95, 2.42, 9.78], [10.82, 10.61, 3.45], [11.11, 0.17, 10.4], [11.88, 5.33, 3.53], [8.92, 11.71, 10.62], [9.83, 8.65, 5.22], [6.15, 10.19, 1.02], [8.1, 1.25, 0.22], [0.91, 11.65, 9.06], [1.88, 5.63, 4.9], [10.45, 6.75, 2.31], [0.55, 9.5, 0.1], [7.21, 3.16, 11.16], [7.09, 9.33, 5.88], [4.86, 2.92, 5.02], [7.17, 11.16, 9.27], [5.21, 5.29, 9.92], [2.1, 1.6, 9.58], [7.51, 5.15, 0.4], [9.64, 2.85, 1.29], [11.88, 2.1, 1.13], [8.31, 3.03, 3.31], [5.06, 9.71, 3.85], [5.22, 0.07, 8.42], [10.22, 5.47, 8.71], [8.59, 11.77, 1.98], [5.19, 0.76, 3.91], [2.44, 11.83, 0.73], [8.61, 6.67, 6.6], [10.01, 4.38, 4.68], [4.98, 3.07, 10.59], [7.45, 8.9, 9.58], [1.81, 6.6, 7.03], [1.68, 9.43, 7.47], [11.09, 8.21, 7.68], [2.65, 3.44, 5.59], [5.03, 2.36, 8.35], [10.86, 7.89, 0.26], [3.71, 6.57, 1.54], [2.57, 4.64, 1.03], [5.63, 6.47, 11.96], [2.85, 3.04, 7.9], [11.08, 5.98, 10.91], [3.77, 8.69, 10.53], [8.76, 3.03, 9.46], [2.25, 10.51, 10.62], [7.03, 4.99, 8.35], [4.22, 1.11, 1.74], [11.69, 11.75, 0.83], [8.54, 1.99, 7.35], [11.44, 1.28, 4.67], [3.96, 0.34, 10.39], [1.58, 2.07, 4.11], [6.36, 4.02, 2.07], [1.31, 5.08, 11.01]]}}, "density": {"method": "It's an input.", "g_per_cm3": 2.36}, "pressure": {"method": "The static pressure at that density, in r²SCAN+rVV10 by our DFT code.", "known_error": "It was within 1.5 GPa of VASP's in 19 films. It depends on the quench, and isn't a prediction of a deposited film's stress.", "gpa": 2.6}, "thermal_conductivity": {"method": "Calculated by the harmonic theory of Allen and Feldman, in r²SCAN+rVV10 without spin, by our plane-wave PAW DFT code. That relaxed the cell's atoms again at its volume, to 0.003 eV/Å, and found its force constants by perturbation theory, at 500 eV and the k-point (¼, ¼, ¼). They were interpolated to 4×4×4 wavevectors. The long-ranged forces of the Born charges are left out in this cell, where the filled and empty levels at that k-point, which may be a defect's, lie within 0.5 eV, and the levels there are smeared by 0.05 eV. A mode's diffusivity sums its couplings to the others by the heat flux, and we gave that sum's delta function a Gaussian's standard deviation of 1.2 meV, which is four spacings of the lower half of the modes. The modes have Bose–Einstein statistics, and the structure is frozen at every temperature. Anharmonicity, the long free paths of sound waves, any electrons' heat and a film's interfaces are left out.", "known_error": "It failed its check, and can read far too low. For 17 films of silicon nitride, silicon and carbon at room temperature, it gave a median 0.7 of the measured value, and 0.4 to 1.0 for eight in ten. It told them apart no better than one constant does. Hydrogenated silicon came out at a third of the measured value, and a bulk diamond-like carbon at under a tenth. Three carbon films read 0.8 to 1.5 at room temperature, and 0.4 to 0.9 at 100 K.", "at_300_k_w_per_m_k": 0.669, "along_x_y_and_z_at_300_k_w_per_m_k": [0.698, 0.631, 0.677], "by_temperature_w_per_m_k": {"100 K": 0.374, "150 K": 0.505, "200 K": 0.585, "250 K": 0.636, "300 K": 0.669, "400 K": 0.707, "500 K": 0.728, "600 K": 0.74}}, "run_times": ["r²SCAN+rVV10 relaxation, perturbation theory and Allen–Feldman sums in our DFT code (115 atoms): 1,689 s on 16 vCPUs (AMD EPYC)."]}